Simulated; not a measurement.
{"formula": "K2LiNbO4", "space_group": "C2/m", "property": "orbital make-up of the electronic states", "method": {"name": "r²SCAN, with Löwdin's projections of the states", "program": "our DFT code", "known_error": "In our tests on 61 crystals, our DFT code and VASP agreed within 0.05 eV on a centre and 1 point on a share nine times in ten, but another choice of orbitals often changes a share by 10 to 60% of itself, and typically moves a centre by 0.1 eV, or by 0.3 for an early metal's d and 0.7 for a metal's p."}, "notes": ["Our DFT code projects the states on free atoms' orbitals, made orthogonal by Löwdin's method, and our own script averages over energy, so counts and shares are approximate.", "A shell's centre is the mean energy of the middle 80% of its filled states, over all its element's atoms, and its marks are the means around their 10% and 90% points. Its count includes its share of the bonds, so a formally empty shell has one too.", "What a shell has below the lowest energy that is counted, as in the 2s bands of N, O and F, is left out, so its count can be short.", "Energies are from the valence-band top, and states are counted down to −12 eV, or −17 for K 3p. A shell may have gaps between its marks, so its centre is a mean and needn't be a level. Weight in a distant band can pull a mark far out, and the centre too.", "The shares of the highest filled and the lowest empty state are means over any states that are degenerate with them. Those within 0.3 eV can differ, since a flatter band nearby can outweigh that state.", "The remaining notes are on the crystal's structure and ground state.", "In a wide-gap oxide of Ti, V, Nb, Ta, Mo or W, the gap in r²SCAN is typically 0 to 15% below the measured edge of absorption, by our tests."], "caution": "Some of these results are doubtful; see the notes after them.", "values": {"filled_shells": {"K 3p": {"electrons_per_atom": 6.0, "centre_eV": -11.51, "lower_mark_eV": -11.7, "upper_mark_eV": -11.4}, "Nb 4d": {"electrons_per_atom": 2.8, "centre_eV": -2.21, "lower_mark_eV": -2.7, "upper_mark_eV": -1.9}, "O 2p": {"electrons_per_atom": 5.0, "centre_eV": -1.06, "lower_mark_eV": -2.4, "upper_mark_eV": -0.1}}, "shares_within_0.3_eV_of_the_valence_band_top_percent": {"O 2p": 97, "the rest": 3}, "shares_within_0.3_eV_of_the_conduction_band_bottom_percent": {"Nb 4d": 3, "O 2p": 1, "the rest": 96}, "shares_of_the_highest_filled_state_percent": {"O 2p": 98, "the rest": 2}, "shares_of_the_lowest_empty_state_percent": {"Nb 4d": 2, "the rest": 98}}, "structure": {"cell": {"a": 8.389, "b": 7.797, "c": 8.239, "beta": 89.21}, "sites": [["K", "4g", 0, 0.2233, 0], ["K", "4i", 0.2629, 0, 0.28], ["Li", "4h", 0, 0.1756, 0.5], ["Nb", "4i", 0.3125, 0, 0.7242], ["O", "4i", 0.1489, 0, 0.577], ["O", "4i", 0.2459, 0, 0.9417], ["O", "8j", 0.0606, 0.308, 0.3057]], "relaxed_in": "r²SCAN", "starting_structure": "a calculated one from the Open Quantum Materials Database"}, "ground_state": {"method": "r²SCAN", "program": "our DFT code", "energy_above_hull_meV_per_atom": 7, "magnetic_order": "none"}, "notes_on_the_results": {"notes": ["The highest energy at which K 3p holds most of the states is −11.31 eV, and the next band begins 8.45 eV above that.", "The rest of the states lies in shells that aren't named, such as most elements' outer s, or in no orbital, as between the atoms. At the conduction-band bottom it is so large that the named shells are a poor description. Most metals' empty p shells aren't projected on, so their neighbours' counts and shares take in part of that weight.", "The remaining notes are on the crystal's structure and ground state.", "The crystal's relaxation moved far from the starting structure."]}, "run_times": {"this_property": ["Our DFT code, r²SCAN single point with density of states (16 atoms, 75 k-points, 700-point k-mesh for the density of states): 24 s on 16 vCPUs (Intel Xeon)."]}}